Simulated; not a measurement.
{"formula": "CrPtZn2", "space_group": "Fm-3m", "property": "magnetocrystalline anisotropy and orbital moments", "method": {"name": "r²SCAN with spin–orbit coupling, in the projected form, by second variation, summed by tetrahedra", "program": "dft", "known_error": "On 20 ferromagnetic metals in our tests, given their measured structures and orders, it had the measured easy direction for 16 and the anisotropy constant within a factor of two for 10, but another order can reverse its sign. r²SCAN has no unique form for spins that can tilt. On 60 random magnets with small cells, in the DFT code but with smearing, older PAW data and coarser k-meshes, the spin–orbit part in its multicollinear form, which we trust less, differed from the projected form's by a median of 21%, and had the other sign for 6. In the projected form, second variation came within 10% of self-consistent runs for 56 of the 58 of those that had both."}, "notes": ["In the calculated order, spins are opposed in half of the Cr–Cr pairs at 4.31 Å and in all at 6.09 Å. The real crystal's pattern can be another.", "With so heavy an element, second variation can be a third off a self-consistent result.", "The anisotropy is for 0 K, and includes the dipolar energy. We haven't tested the orbital moments against measurements.", "The remaining notes are on the crystal's structure and ground state.", "r²SCAN can give a metal moments that are too large, or that the real one lacks, and can choose the wrong order."], "caution": "The crystal's structure or ground state is in some doubt; see the notes after the results.", "structure": {"cell": {"a": 6.093}, "sites": [["Cr", "4a", 0, 0, 0], ["Pt", "4b", 0.5, 0.5, 0.5], ["Zn", "8c", 0.25, 0.25, 0.25]], "relaxed_in": "r²SCAN", "starting_structure": "a calculated one from the Open Quantum Materials Database"}, "values": {"anisotropy_constant_MJ_per_m3": -8.5, "anisotropy_energy_meV_per_magnetic_atom": -3.0, "easy_plane_at_right_angles_to": "[1 1 −1]", "direction_is_clear_of_the_k_point_error": true, "orbital_moments_μB": {"spins along [1 1 −1]": {"Cr": 0.0}, "spins along [1 −1 0]": {"Cr": 0.004}}}, "ground_state": {"method": "r²SCAN", "program": "dft", "energy_above_hull_meV_per_atom": 0, "magnetic_order": "antiferromagnetic"}, "notes_on_the_results": {"notes": ["Spin–orbit coupling is added to the collinear state by second variation. In r²SCAN the spin moments within atomic spheres are Cr ±3.50 μB.", "The spins lie in the plane at right angles to [1 1 −1]. Along [1 1 −1] they cost 3.00 meV per magnetic atom more, so K = −8.50 MJ/m³, to within about 0.19 from the k-points and how they are summed. The order has less symmetry than the crystal, and this is for the domain whose spins are reversed by the shortest step along [110] and kept by that along [011].", "In meV per magnetic atom, the energy along [1 −1 0] less that along [1 1 −1] is made of −2.90 from spin–orbit coupling in second variation with smearing, −0.03 from removing the smearing and −0.07 from the dipolar fields between the atoms (without a sample's shape). Half the change in each element's spin–orbit energy is Cr +0.04, Pt −2.90, Zn +0.11. That splits what two elements cause together equally between them, and would add up to the first part if second order were exact.", "Orbital moments are means over a site's atoms, projected on orthogonalised (Löwdin) atomic orbitals, in second variation, and positive where parallel to the atom's spin.", "The dipolar part is summed over the spin density of the run without spin–orbit coupling. It leaves out each atom's field on itself, taking an atom to be all the points that lie nearest to it.", "In its projected form, r²SCAN sees the spin density only along the direction that is being tested, so a tilt of the spins away from that direction has no exchange field.", "The finest k-mesh has 3,136 points. The directions' energies are summed on it by tetrahedra, which have no smearing but converge more slowly with the k-mesh. The density, the spin and orbital moments and the elements' shares have a Gaussian smearing of 0.1 eV. The PAW data and the cutoff, of 627 eV, are the defaults of the DFT code.", "The remaining notes are on the crystal's structure and ground state.", "In its magnetic order, a distortion strains the crystal by up to 0.3%, which is averaged out in the structure that is given."]}, "run_times": {"this_property": ["r²SCAN single point (8 atoms, 392 k-points, spin-polarised): 20 s on 4 vCPUs (Intel Xeon).", "NumPy and SciPy, dipolar sum over the spin density: 5 s on 4 vCPUs (Intel Xeon).", "r²SCAN single point with force-theorem magnetic anisotropy, continued from the converged state, 2 runs (8 atoms, 392 k-points, spin-polarised): 52 s and 2.5 min (3,136-point k-mesh for the non-self-consistent bands) on 4 vCPUs (Intel Xeon).", "Together these used 15 vCPU-minutes."]}}